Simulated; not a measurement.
{"material": "amorphous SiO₂/largely crystalline HfO₂ with an oxide layer of 75% Mo and 25% Pa", "family": "dipole layers between amorphous silica and largely crystalline hafnia", "design": {"dopant": "Pa", "codopant": "Mo", "share": 75}, "added_cations_1e14_per_cm2": {"Mo": 5.44, "Pa": 1.81}, "method": "Learned potentials made this structure. NEP89 quenched the two films, and PET-MAD relaxed them, and then, with every mass set to 25 u, melted the middle of the stack at 5000 K, held it at 3200 K for 4.5 ps, cooled it to 1400 K in 9 ps and then to 100 K, and relaxed it. r²SCAN at 500 eV (PAW, Γ point, dipole correction) then relaxed it for up to 12 steps, towards 0.12 eV/Å. Atoms tagged 0 stayed where the potentials put them, and those tagged 2 moved as one body. The undoped stacks' and crystalline oxides' values were calculated beforehand in the DFT code, with the same PAW files. A threshold shift is the vacuum step of a blank, which is the same stack with a layer of HfO₂, less this stack's.", "check_against_measurements": "This method missed its check: for six elements, differences between mean shifts were 0.32 V off, where 0.25 was allowed and predicting no change gives 0.44. That supports a large change's direction, and not its size. The other quantities are unchecked. No measured shift was compared for Mo. No measured shift was compared for Pa.", "limits": "There is no silicon channel, gate metal or fixed charge, and the layer was put at the interface by hand. The potentials have no explicit long-range electrostatics. PET-MAD's energies favour large dipoles more than r²SCAN's do, so it probably exaggerates differences between layers. The slab's free faces can set its gap. The melt's height is fixed by an assumed volume for each oxide, which the added thickness mostly repeats.", "note": "This is one small glass. Its step scatters from glass to glass by 0.6 to 1.2 V, depending on the layer, so only the mean of many is a prediction. A state's shares are as the DFT code divides it among the atoms, and another division would give other shares.", "zero_of_the_shifts": "The blank only adds HfO₂ to HfO₂, which should shift nothing, yet its vacuum step lies 0.26 ± 0.05 V from that of the stack with no layer, for an unknown cause. So the zero of these shifts is unsure by about that much, and those from the blank were mostly more negative than the measured ones. This layer's mean shift is negative from the blank and positive from the stack with no layer, so the calculation doesn't show which way it moves a threshold.", "threshold_shift_of_all_cells_V": {"mean": -0.238, "standard_error": 0.08, "cells": 124, "mean_from_the_stack_with_no_layer": 0.026}, "r2SCAN": {"vacuum_step_hafnia_less_silica_eV": -0.809, "slab_gap_eV": 1.986, "highest_filled_state_shares": {"O": 0.96, "Si": 0.0, "Hf": 0.04, "Mo": 0.0, "Pa": 0.0}, "lowest_empty_state_shares": {"O": 0.33, "Si": 0.0, "Hf": 0.04, "Mo": 0.58, "Pa": 0.05}, "threshold_shift_V": -0.74, "largest_force_left_eV_per_angstrom": 0.198, "dopants": {"Mo": {"effective_coordination_number": 4.48, "oxygen_bond_angstrom": 1.82, "share_of_its_oxygens_on_Si": 0.07, "share_of_its_oxygens_on_Hf": 0.71}, "Pa": {"effective_coordination_number": 4.23, "oxygen_bond_angstrom": 2.12, "share_of_its_oxygens_on_Si": 0.0, "share_of_its_oxygens_on_Hf": 0.64}}, "Si_O_Si_bridges": 45, "oxygens_on_one_Si": 6, "O_O_bonds": 0}, "structure_from_the_learned_potentials": {"cell_angstrom": [10.5, 10.5, 31.0], "elements": "O O Si O O O O O O O Si O O O Si Si O O Si Si O O Si Si O O Si O Si Si O Si Si Si Si Si O Si Si O Si O Si O O O O O Si O O O O O O Si O O O O O O O Si O O Si O O O O O Hf O O Hf O O O O O Hf Hf Hf O Hf O O O O Hf O O O Hf O O Hf Hf O O O O O O O Hf O O O Hf Hf Hf O O O O O O O O Hf O O O Hf Hf Hf O Hf O Hf O O Hf O O O O Hf Hf Hf O O O Mo Mo O O Pa O Mo O O O O O O Mo O O O O O O O Pa Mo Mo O O O O O O", "tags": "0101110100101101000010010111110001110000000001010000111101111101111110002112122122111122222122111122112112122111211221212211211212222112112212211111111111111111111111111111111", "positions_angstrom": [[8.918, 8.432, 8.549], [2.995, 0.563, 12.028], [9.775, 1.052, 7.315], [8.135, 0.427, 10.707], [7.351, 8.241, 10.81], [1.504, 8.75, 12.947], [4.837, 8.443, 8.147], [9.547, 6.72, 10.513], [6.283, 1.078, 8.763], [0.777, 1.049, 6.728], [6.442, 8.186, 12.192], [5.702, 6.305, 5.718], [9.944, 9.264, 10.679], [4.714, 6.746, 10.113], [7.134, 6.383, 6.591], [7.822, 3.269, 18.752], [3.78, 4.45, 5.464], [2.109, 9.531, 5.603], [1.842, 8.138, 6.444], [5.511, 2.351, 8.117], [7.495, 8.424, 13.404], [2.535, 3.349, 7.417], [4.111, 5.93, 6.114], [7.842, 4.131, 10.544], [6.579, 3.515, 7.894], [9.42, 7.964, 15.263], [9.745, 0.348, 10.427], [3.824, 5.02, 11.852], [8.476, 7.324, 14.162], [8.89, 8.148, 10.144], [4.159, 5.885, 7.738], [8.142, 3.76, 7.616], [2.794, 3.078, 8.986], [1.848, 1.589, 11.345], [2.302, 4.524, 11.442], [9.932, 5.786, 11.792], [8.94, 2.442, 7.016], [2.239, 0.499, 6.301], [9.228, 8.556, 6.958], [8.087, 7.658, 6.189], [5.133, 6.892, 8.581], [8.111, 5.044, 6.591], [3.501, 2.99, 6.153], [4.367, 2.756, 9.186], [4.866, 2.257, 6.643], [0.314, 1.057, 11.438], [2.849, 6.98, 5.795], [6.498, 5.038, 10.72], [3.508, 9.333, 8.476], [3.264, 0.193, 7.582], [6.653, 6.576, 8.133], [2.259, 8.384, 8.013], [5.043, 9.134, 12.234], [1.035, 5.463, 11.856], [2.056, 3.031, 12.057], [4.294, 10.312, 11.346], [0.204, 7.961, 6.501], [2.328, 4.388, 9.816], [7.176, 2.703, 10.782], [5.762, 6.734, 12.476], [4.773, 9.818, 17.524], [6.914, 0.359, 16.508], [8.663, 4.085, 9.127], [6.801, 1.23, 10.328], [3.627, 9.694, 10.024], [9.006, 4.454, 11.621], [5.176, 5.768, 11.319], [2.099, 1.803, 9.739], [8.758, 8.834, 18.534], [9.102, 10.183, 6.706], [2.8, 1.732, 5.37], [9.939, 0.973, 8.935], [10.315, 8.069, 25.203], [5.115, 2.818, 21.699], [6.666, 5.639, 20.132], [6.814, 2.821, 25.205], [8.729, 4.394, 19.531], [1.567, 4.114, 25.577], [3.314, 1.346, 23.816], [10.413, 6.454, 20.303], [10.313, 9.32, 23.619], [3.315, 2.82, 25.203], [5.015, 1.474, 20.177], [5.271, 3.817, 16.98], [0.244, 2.458, 20.982], [3.423, 4.052, 21.517], [8.565, 1.675, 25.63], [3.314, 6.597, 23.818], [6.816, 6.596, 23.817], [8.563, 9.364, 25.578], [8.565, 5.484, 24.105], [8.62, 8.011, 21.115], [10.316, 6.598, 23.814], [1.564, 1.673, 25.628], [1.752, 6.362, 19.224], [4.827, 1.888, 17.904], [3.59, 7.511, 18.766], [10.28, 4.517, 21.193], [3.315, 8.07, 25.205], [5.064, 1.674, 25.629], [7.269, 3.555, 17.285], [1.056, 8.284, 18.592], [10.314, 1.347, 23.817], [1.899, 9.191, 16.273], [4.642, 0.216, 21.917], [5.065, 6.924, 25.63], [8.34, 6.675, 19.527], [6.814, 9.319, 23.621], [10.314, 4.071, 23.623], [6.523, 0.294, 19.736], [6.898, 9.52, 18.327], [2.019, 2.904, 18.446], [6.816, 8.069, 25.204], [1.677, 6.111, 17.165], [6.44, 7.879, 19.29], [5.06, 4.114, 25.578], [8.561, 4.116, 25.579], [2.027, 8.021, 21.01], [6.815, 1.347, 23.818], [1.669, 10.284, 22.0], [8.567, 6.923, 25.63], [5.064, 0.233, 24.105], [8.555, 5.24, 21.994], [1.6, 5.011, 21.96], [3.314, 4.07, 23.62], [4.984, 6.73, 20.151], [6.801, 4.112, 21.487], [1.563, 0.234, 24.102], [5.016, 5.342, 21.955], [5.064, 5.484, 24.105], [5.064, 9.364, 25.578], [8.563, 0.235, 24.104], [6.814, 4.069, 23.622], [0.554, 2.457, 16.922], [10.037, 8.118, 17.16], [1.563, 9.364, 25.576], [1.761, 4.164, 14.968], [4.324, 0.009, 15.008], [3.315, 9.318, 23.62], [10.315, 2.82, 25.205], [2.868, 9.237, 18.106], [1.564, 5.484, 24.105], [1.563, 6.924, 25.63], [8.191, 2.548, 21.505], [3.449, 5.357, 19.953], [0.896, 0.789, 16.379], [2.615, 5.405, 15.706], [7.332, 6.279, 14.838], [10.375, 0.033, 19.93], [10.399, 8.807, 21.3], [3.468, 10.189, 19.869], [5.956, 6.847, 15.944], [2.174, 0.785, 17.807], [4.653, 7.788, 15.244], [6.413, 3.08, 19.63], [5.291, 2.448, 15.5], [3.234, 3.965, 17.377], [9.402, 6.514, 13.124], [9.344, 1.39, 20.665], [8.691, 1.868, 18.947], [5.742, 5.854, 17.459], [6.848, 8.16, 16.632], [2.387, 6.772, 14.606], [4.494, 5.12, 15.472], [9.976, 10.321, 16.633], [8.885, 0.112, 21.912], [2.752, 9.062, 14.233], [3.316, 9.416, 21.555], [5.246, 0.82, 16.335], [9.218, 6.47, 17.766], [5.5, 0.841, 11.18], [4.524, 8.063, 21.57], [3.128, 2.54, 20.099], [1.042, 4.365, 19.339], [1.455, 0.765, 14.726]]}, "structure_after_r2SCAN": {"cell_angstrom": [10.5, 10.5, 31.0], "elements": "O O Si O O O O O O O Si O O O Si Si O O Si Si O O Si Si O O Si O Si Si O Si Si Si Si Si O Si Si O Si O Si O O O O O Si O O O O O O Si O O O O O O O Si O O Si O O O O O Hf O O Hf O O O O O Hf Hf Hf O Hf O O O O Hf O O O Hf O O Hf Hf O O O O O O O Hf O O O Hf Hf Hf O O O O O O O O Hf O O O Hf Hf Hf O Hf O Hf O O Hf O O O O Hf Hf Hf O O O Mo Mo O O Pa O Mo O O O O O O Mo O O O O O O O Pa Mo Mo O O O O O O", "tags": "0101110100101101000010010111110001110000000001010000111101111101111110002112122122111122222122111122112112122111211221212211211212222112112212211111111111111111111111111111111", "positions_angstrom": [[8.918, 8.432, 8.549], [3.023, 0.614, 12.013], [9.775, 1.052, 7.315], [8.142, 0.413, 10.702], [7.385, 8.237, 10.807], [2.274, 8.566, 12.597], [4.837, 8.443, 8.147], [9.564, 6.72, 10.512], [6.283, 1.078, 8.763], [0.777, 1.049, 6.728], [6.474, 8.192, 12.183], [5.702, 6.305, 5.718], [9.967, 9.263, 10.681], [4.726, 6.753, 10.113], [7.134, 6.383, 6.591], [7.68, 3.27, 18.85], [3.78, 4.45, 5.464], [2.109, 9.531, 5.603], [1.842, 8.138, 6.444], [5.511, 2.351, 8.117], [7.519, 8.421, 13.41], [2.535, 3.349, 7.417], [4.111, 5.93, 6.114], [7.84, 4.13, 10.546], [6.579, 3.515, 7.894], [9.373, 7.94, 15.332], [9.753, 0.347, 10.427], [3.823, 5.038, 11.849], [8.477, 7.317, 14.181], [8.912, 8.149, 10.142], [4.159, 5.885, 7.738], [8.142, 3.76, 7.616], [2.794, 3.078, 8.986], [1.862, 1.601, 11.338], [2.305, 4.538, 11.431], [9.934, 5.793, 11.799], [8.94, 2.442, 7.016], [2.239, 0.499, 6.301], [9.228, 8.556, 6.958], [8.087, 7.658, 6.189], [5.133, 6.892, 8.581], [8.111, 5.044, 6.591], [3.501, 2.99, 6.153], [4.367, 2.756, 9.186], [4.866, 2.257, 6.643], [0.325, 1.061, 11.432], [2.849, 6.98, 5.795], [6.481, 5.015, 10.699], [3.508, 9.333, 8.476], [3.264, 0.193, 7.582], [6.653, 6.576, 8.133], [2.259, 8.384, 8.013], [5.119, 9.159, 12.212], [1.029, 5.46, 11.847], [2.055, 3.048, 12.043], [4.298, 10.307, 11.352], [0.204, 7.961, 6.501], [2.336, 4.398, 9.805], [7.209, 2.689, 10.784], [5.81, 6.73, 12.455], [4.64, 9.844, 17.601], [6.878, 0.38, 16.688], [8.663, 4.085, 9.127], [6.804, 1.223, 10.33], [3.637, 9.708, 10.017], [8.986, 4.477, 11.635], [5.181, 5.772, 11.315], [2.089, 1.811, 9.728], [8.596, 9.207, 18.634], [9.102, 10.183, 6.706], [2.8, 1.732, 5.37], [9.939, 0.973, 8.935], [10.104, 8.155, 25.256], [4.909, 2.872, 21.78], [6.361, 5.51, 20.134], [6.604, 2.907, 25.258], [8.577, 4.435, 19.583], [1.357, 4.2, 25.63], [3.104, 1.432, 23.869], [10.228, 6.539, 20.426], [10.103, 9.406, 23.672], [3.104, 2.905, 25.256], [4.811, 1.526, 20.24], [5.095, 3.824, 16.943], [0.265, 2.487, 21.02], [3.211, 4.114, 21.564], [8.354, 1.761, 25.683], [3.104, 6.682, 23.871], [6.605, 6.682, 23.87], [8.353, 9.45, 25.63], [8.355, 5.569, 24.158], [8.389, 8.094, 21.206], [10.105, 6.684, 23.867], [1.353, 1.759, 25.681], [1.536, 6.421, 19.292], [4.727, 1.92, 17.92], [3.431, 7.577, 18.851], [10.065, 4.485, 21.294], [3.104, 8.156, 25.258], [4.854, 1.759, 25.682], [7.074, 3.588, 17.42], [0.869, 8.297, 18.459], [10.104, 1.433, 23.87], [2.058, 9.404, 16.289], [4.43, 0.284, 21.988], [4.855, 7.009, 25.682], [8.089, 6.567, 19.787], [6.603, 9.405, 23.674], [10.103, 4.156, 23.676], [6.273, 0.267, 19.893], [6.67, 9.537, 18.484], [1.796, 2.967, 18.476], [6.606, 8.154, 25.257], [1.545, 5.991, 17.297], [6.322, 7.818, 19.401], [4.85, 4.2, 25.631], [8.351, 4.202, 25.632], [1.8, 8.153, 20.958], [6.604, 1.432, 23.871], [1.466, 10.349, 22.081], [8.357, 7.009, 25.683], [4.854, 0.319, 24.158], [8.318, 5.402, 21.979], [1.39, 5.05, 22.031], [3.104, 4.156, 23.672], [4.774, 6.763, 20.246], [6.621, 4.082, 21.568], [1.353, 0.32, 24.155], [4.799, 5.408, 22.024], [4.854, 5.57, 24.158], [4.854, 9.45, 25.631], [8.353, 0.321, 24.157], [6.604, 4.154, 23.674], [0.519, 2.472, 16.818], [9.681, 8.264, 17.301], [1.352, 9.45, 25.628], [1.524, 4.28, 14.955], [4.421, -0.007, 15.02], [3.104, 9.404, 23.673], [10.104, 2.906, 25.258], [2.732, 9.321, 18.217], [1.353, 5.57, 24.158], [1.353, 7.009, 25.683], [8.332, 2.8, 21.623], [3.23, 5.426, 20.017], [0.913, 0.794, 16.316], [2.443, 5.414, 15.781], [7.325, 6.282, 14.859], [10.339, 0.08, 20.035], [10.169, 8.84, 21.362], [3.287, 10.304, 19.955], [5.968, 6.914, 15.952], [2.018, 0.863, 17.907], [4.66, 7.763, 15.156], [6.362, 2.958, 19.803], [5.304, 2.44, 15.524], [3.083, 3.933, 17.389], [9.432, 6.54, 13.14], [9.33, 1.452, 20.723], [8.617, 1.91, 19.046], [5.595, 5.893, 17.376], [6.82, 8.23, 16.676], [2.205, 6.918, 14.85], [4.259, 5.064, 15.444], [9.979, 10.354, 16.549], [8.731, 0.214, 21.936], [2.768, 9.048, 14.288], [3.103, 9.501, 21.635], [5.225, 0.825, 16.386], [8.866, 6.641, 17.984], [5.494, 0.856, 11.168], [4.278, 8.12, 21.637], [2.986, 2.642, 20.093], [0.829, 4.421, 19.426], [1.439, 0.702, 14.638]]}, "run_times": ["melt and quench of 2 cells with the learned potential PET-MAD, 64 runs (175 atoms): 2,319 to 5,600 s each on 4 vCPUs (AMD EPYC, Intel Xeon).", "r²SCAN relaxation, 127 runs (175 atoms): 278 to 2,631 s each on 16 vCPUs (AMD EPYC, Intel Xeon).", "HSE06 single point, 4 runs (175 atoms): 526 to 1,227 s each on 16 vCPUs (AMD EPYC, Intel Xeon)."]}